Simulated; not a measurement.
{"formula": "Li2Ga3VO8", "space_group": "P1", "property": "orbital make-up of the electronic states", "method": {"name": "r²SCAN, with Löwdin's projections of the states", "program": "our DFT code", "known_error": "In our tests on 61 crystals, our DFT code and VASP agreed within 0.05 eV on a centre and 1 point on a share nine times in ten, but another choice of orbitals often changes a share by 10 to 60% of itself, and typically moves a centre by 0.1 eV, or by 0.3 for an early metal's d and 0.7 for a metal's p."}, "notes": ["Our DFT code projects the states on free atoms' orbitals, made orthogonal by Löwdin's method, and our own script averages over energy, so counts and shares are approximate.", "A shell's centre is the mean energy of the middle 80% of its filled states, over all its element's atoms, and its marks are the means around their 10% and 90% points. Its count includes its share of the bonds, so a formally empty shell has one too.", "What a shell has below the lowest energy that is counted, as in the 2s bands of N, O and F, is left out, so its count can be short.", "Energies are from the valence-band top, and states are counted down to −12 eV, or −17 for Ga 4s. A shell may have gaps between its marks, so its centre is a mean and needn't be a level. Weight in a distant band can pull a mark far out, and the centre too.", "The shares of the highest filled and the lowest empty state are means over any states that are degenerate with them. Those within 0.3 eV can differ, since a flatter band nearby can outweigh that state.", "The rest of the states lies in shells that aren't named, such as most elements' outer s, or in no orbital, as between the atoms. Most metals' empty p shells aren't projected on, so their neighbours' counts and shares take in part of that weight.", "The remaining notes are on the crystal's structure and ground state.", "In a chromate or an alkali metal's vanadate, the gap in r²SCAN can be too wide, as four were by 15 to 23% in our tests."], "structure": {"cell": {"a": 5.118, "b": 5.422, "c": 6.513, "alpha": 89.78, "beta": 89.47, "gamma": 89.36}, "sites": [["Li", "1a", 0, 0, 0], ["Li", "1a", 0.4923, 0.6692, 0.4995], ["Ga", "1a", 0.0121, 0.4796, 0.733], ["Ga", "1a", 0.4759, 0.1427, 0.263], ["Ga", "1a", 0.9887, 0.9857, 0.5006], ["V", "1a", 0.4969, 0.6508, 0.9973], ["O", "1a", 0.0641, 0.1549, 0.7398], ["O", "1a", 0.121, 0.6694, 0.525], ["O", "1a", 0.1271, 0.1081, 0.2593], ["O", "1a", 0.1671, 0.6474, 0.9596], ["O", "1a", 0.5688, 0.4697, 0.2094], ["O", "1a", 0.6044, 0.943, 0.04], ["O", "1a", 0.6321, 0.9898, 0.4739], ["O", "1a", 0.6489, 0.545, 0.7788]], "relaxed_in": "r²SCAN", "starting_structure": "a calculated one from the Materials Project"}, "values": {"filled_shells": {"Ga 4s": {"electrons_per_atom": 0.5, "centre_eV": -5.08, "lower_mark_eV": -6.3, "upper_mark_eV": -2.7}, "Ga 4p": {"electrons_per_atom": 0.8, "centre_eV": -3.07, "lower_mark_eV": -6.0, "upper_mark_eV": -1.0}, "V 3d": {"electrons_per_atom": 2.9, "centre_eV": -3.88, "lower_mark_eV": -5.4, "upper_mark_eV": -2.4}, "O 2p": {"electrons_per_atom": 4.9, "centre_eV": -2.16, "lower_mark_eV": -4.7, "upper_mark_eV": -0.3}}, "shares_within_0.3_eV_of_the_valence_band_top_percent": {"O 2p": 95, "Ga 4p": 1, "V 3d": 1, "the rest": 3}, "shares_within_0.3_eV_of_the_conduction_band_bottom_percent": {"V 3d": 69, "O 2p": 24, "Ga 4s": 2, "Ga 4p": 2, "the rest": 3}, "shares_of_the_highest_filled_state_percent": {"O 2p": 96, "V 3d": 1, "Ga 4p": 1, "the rest": 2}, "shares_of_the_lowest_empty_state_percent": {"V 3d": 70, "O 2p": 22, "Ga 4s": 3, "Ga 4p": 2, "the rest": 3}}, "ground_state": {"method": "r²SCAN", "program": "our DFT code", "energy_above_hull_meV_per_atom": 110, "magnetic_order": "none"}, "run_times": {"this_property": ["Our DFT code, r²SCAN single point with density of states (14 atoms, 100 k-points, 990-point k-mesh for the density of states): 2.1 min on 16 vCPUs (Intel Xeon)."]}}